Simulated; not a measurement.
{"formula": "Sc2V3Si4", "space_group": "P2_1/c", "property": "altermagnetism and spin splitting", "method": {"name": "r²SCAN", "program": "dft", "known_error": "Its classing of a given order agreed with a second analysis for all 137 antiferromagnets in our tests, so it is as sure as the calculated order and structure."}, "caution": "The crystal's structure or ground state is in some doubt; see the notes after the results.", "structure": {"cell": {"a": 6.608, "b": 6.601, "c": 6.487, "beta": 109.39}, "sites": [["Sc", "4e", 0.3123, 0.1688, 0.4396], ["V", "2a", 0, 0, 0], ["V", "4e", 0.2438, 0.6752, 0.2529], ["Si", "4e", 0.0058, 0.1285, 0.6311], ["Si", "4e", 0.4167, 0.5386, 0.6362]], "relaxed_in": "r²SCAN", "starting_structure": "a calculated one from the Alexandria database"}, "values": {"is_altermagnet": false, "largest_spin_moment_within_a_sphere_μB": 0.57}, "ground_state": {"method": "r²SCAN", "program": "dft", "energy_above_hull_meV_per_atom": 0, "magnetic_order": "antiferromagnetic"}, "notes_on_the_results": {"notes": ["In the calculated order, spins are opposed in all of the V1–V2 pairs at 2.85 Å and in all at 2.87 Å. An element's sites are numbered as they come in the structure. The real crystal's pattern can be another.", "It isn't an altermagnet, since a translation takes one spin's atoms to the other's, which makes the two spins' bands the same at every k-point. None of the orders that were searched is one.", "The remaining notes are on the crystal's structure and ground state.", "DFT often gives a metal weak moments that the real one lacks, so this one's may not be real."]}}